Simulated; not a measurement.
{"formula": "Rb2ThBr5Cl", "space_group": "I4mm", "property": "effective masses", "method": {"name": "r²SCAN+rVV10 without spin–orbit coupling or phonons, as the bare bands' conductivity masses, averaged over each edge's carriers at 300 K", "program": "The DFT code and BoltzTraP2 26.3.1"}, "notes": ["A carrier's mass is the harmonic mean over directions.", "The distance to the next band is the least at one k-point, among the states within 0.1 eV of the edge.", "A density-of-states mass gives the effective density of states at 300 K, and can lie under the conductivity mass where a band isn't parabolic.", "In reality an actinide's 5f bands are much changed by spin–orbit coupling and by correlation, which are left out, so the figures for any edge that is made of them are only a rough guide.", "The remaining notes are on the crystal's structure and ground state.", "The gap of a halide in r²SCAN+rVV10 is typically 25 to 35% too narrow, by our tests.", "With spin–orbit coupling a gap in r²SCAN+rVV10 is usually too narrow, so it needn't be nearer the real one than the gap without."], "caution": "Some of these results are doubtful; see the notes after them.", "structure": {"cell": {"a": 7.766, "c": 10.719}, "sites": [["Rb", "4b", 0, 0.5, 0], ["Th", "2a", 0, 0, 0.2512], ["Br", "2a", 0, 0, 0.9883], ["Br", "8c", 0.2424, 0.2424, 0.7469], ["Cl", "2a", 0, 0, 0.4989]], "relaxed_in": "r²SCAN+rVV10", "starting_structure": "a calculated one from the Alexandria database"}, "values": {"electron_mass_mₑ": 19, "electron_masses_by_direction_mₑ": {"in the ab plane": 19, "along c": 20}, "electron_density_of_states_mass_mₑ": 8.4, "effective_density_of_conduction_states_at_300_K_per_cm3": 6.1e+20, "conduction_bottom_at": "Γ", "distance_to_the_next_conduction_band_eV": 0.19, "hole_mass_mₑ": 1.8, "hole_masses_by_direction_mₑ": {"in the ab plane": 1.7, "along c": 2.1}, "hole_density_of_states_mass_mₑ": 6.1, "effective_density_of_valence_states_at_300_K_per_cm3": 3.8e+20, "valence_top_at": "Γ", "distance_to_the_next_valence_band_eV": 0.01}, "ground_state": {"method": "r²SCAN+rVV10", "program": "dft", "energy_above_hull_meV_per_atom": 40, "magnetic_order": "none"}, "notes_on_the_results": {"on_the_method": {"known_error": "We have no test on bands as narrow as its electrons', whose masses depend strongly on the functional, and whose real carriers often hop as small polarons."}}, "run_times": {"this_property": ["r²SCAN+rVV10 single point with band energies, 2 runs (9 atoms, 3×3×3 k-mesh): 5 s (bands at 4 k-points) and 8 s (bands at 27 k-points) on 4 vCPUs (AMD EPYC).", "r²SCAN+rVV10 single point with band energies, 4 runs (9 atoms, 3×3×3 k-mesh): from 10 s to 50 s (both of those: bands at 320 k-points) on 16 vCPUs, summing to 87 s.", "BoltzTraP2, band interpolation and Boltzmann transport (9 atoms, 14 bands, 412 irreducible k-points): 14 s on 4 vCPUs (Intel Xeon).", "Together these used 25 vCPU-minutes."]}}